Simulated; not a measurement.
{"formula": "La2NiPdO6", "space_group": "R-3", "property": "magnetic ordering temperature, exchange couplings and magnons", "method": {"name": "r²SCAN linear response, with a classical Monte Carlo", "program": "The DFT code and UppASD 6.0.2"}, "notes": ["The spins are turned slightly, with all the electrons free to relax, and the energy is mapped on E = −Σ J e·e over pairs of unit vectors, so a positive J favours parallel spins.", "The magnons are from linear spin-wave theory without anisotropy.", "The response leaves out the U with which the crystal was relaxed.", "The Curie–Weiss temperature is much rougher than an ordering temperature, and can have the wrong sign where couplings compete.", "A coupling's neighbours are the number of such pairs that an atom of its first site has, on average.", "With the same couplings, quantum spins S would have mean-field and Curie–Weiss temperatures (S + 1)/S times as large as these classical ones.", "The remaining notes are on the crystal's structure and ground state.", "In our tests on oxides of divalent Mn or Ni, the gap in r²SCAN with a U was mostly too narrow, by up to 1.8 eV.", "r²SCAN+U can choose the wrong magnetic order, or give one to a crystal that really has none."], "structure": {"cell": {"a": 5.651, "c": 13.242}, "sites": [["La", "6c", 0, 0, 0.25], ["Ni", "3a", 0, 0, 0], ["Pd", "3b", 0, 0, 0.5], ["O", "18f", 0.0033, 0.4247, 0.2502]], "relaxed_in": "r²SCAN+U (U = 2.4 eV on Ni)", "starting_structure": "a calculated one from the Open Quantum Materials Database"}, "values": {"neel_temperature_K": 84, "mean_field_temperature_K": 110, "curie_weiss_temperature_K": -117, "model_keeps_the_order": true, "magnon_bandwidth_meV": 32, "fastest_magnon_speed_km_per_s": 21, "mean_spins_with_what_they_induce_μB": {"Ni": 1.94}, "chief_couplings": [{"pair": "Ni–Ni", "distance_Å": 5.49, "neighbours": 6, "spins": "33% opposed", "J_meV": 0.23}, {"pair": "Ni–Ni", "distance_Å": 5.65, "neighbours": 6, "spins": "67% opposed", "J_meV": -0.84}, {"pair": "Ni–Ni", "distance_Å": 7.88, "neighbours": 6, "spins": "opposed", "J_meV": -4.56}]}, "ground_state": {"method": "r²SCAN+U", "program": "dft", "energy_above_hull_meV_per_atom": 8, "magnetic_order": "antiferromagnetic"}, "notes_on_the_results": {"notes": ["In this calculation it is an insulator.", "All of one atom's couplings add up to: Ni +28.3 meV. In such a sum each counts as positive where it favours this order. The model fades them out between 7 and 14 Å, and each sum is of the faded ones, though the chief couplings are given whole. In the model, parallel spins lie 29 meV per spin above this order, with the structure held.", "In the model this order is stable against every small turn, so no spiral, canting or other order lies lower.", "The response is on a k-mesh of 90 points, with a smearing of 0.05 eV.", "For Cr, Mn, Fe and Ni, r²SCAN's couplings are usually too strong (judging by Alaei et al., arXiv:2504.15764). Classical spins order too low, which partly hides that in the temperature.", "The remaining notes are on the crystal's structure and ground state.", "The crystal lies 8 meV per atom above another structure of this formula, one from Alexandria in space group P2_1/c."]}, "run_times": {"this_property": ["r²SCAN single point (20 atoms, 75 k-points, spin-polarised, light settings): 17 s on 16 vCPUs (Intel Xeon).", "r²SCAN single point with exchange couplings (20 atoms, 90 k-points, spin-polarised): 3.6 min on 16 vCPUs (Intel Xeon).", "UppASD, classical Heisenberg Monte Carlo temperature scan with the model's ground state and spin waves (2 spins and 86 couplings per cell, supercells of some thousands of spins): 2.0 min on 2 vCPUs (AMD EPYC).", "Together these used 67 vCPU-minutes."]}}